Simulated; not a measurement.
{"formula": "AlN", "space_group": "P6_3mc", "property": "spontaneous polarisation and its reversal", "method": {"name": "r²SCAN, by the Berry phase along a path from a relaxed non-polar structure, at 0 K", "program": "The DFT code, with our own scripts for that structure, the path, the branch and the barrier", "known_error": "In our tests on 22 ferroelectric phases, the polarisation at 0 K was typically 28% from the one measured at finite temperature and usually too high, by half or more in all five with barriers under 5 meV per atom. At worst it was 6.6 times the measured one in SrBi₂Ta₂O₉ and 3.5 times in Sn₂P₂S₆, or 1.9 and 2.3 times other published values, which we took up only after seeing those misses. No measurement tests the barrier or the field."}, "notes": ["The polarisation is the change from the reference, a non-polar structure halfway to the reversed crystal, on the one branch that the Berry phase follows over 6 points of a path from there to the crystal, which are interpolated and not relaxed. It is the charge that this route carries, and one that moves other atoms, or turns whole molecules, can give another size or the opposite sign.", "The reference was relaxed with its symmetry held, and is given with its own axes, origin and order of sites.", "The shifts of the crystal's sites run from the reference to the crystal, and are measured from the mean of the N atoms.", "The ideal field comes from the path's steepest slope of the energy against the polarisation, with the whole crystal turning over at once. Real crystals switch at far lower fields, by moving the walls between domains, if they don't break down first.", "Of two possible references that were found, DFT was given only the one that a learned potential, PET-OMat, chose after relaxing each itself. No value here is the potential's.", "The remaining notes are on the crystal's structure and ground state.", "The gap in r²SCAN is typically 20 to 30% too narrow, by our tests."], "caution": "Some of these results are doubtful; see the notes after them.", "values": {"spontaneous_polarisation_μC_per_cm2": 135, "switching_barrier_upper_bound_meV_per_atom": 119, "polar_well_depth_upper_bound_meV_per_atom": 112, "ideal_switching_field_upper_bound_MV_per_cm": 37.7, "its_components_along_the_axes_μC_per_cm2": {"c": 135}, "quanta_between_branches_μC_per_cm2": {"c": 192}, "shifts_along_the_polarisation_Å": {"Al": 0.59, "N": 0.0}, "reference_band_gap_eV": 4.03, "reference_energy_above_the_crystal_meV_per_atom": 112, "reference_structure": {"space_group": "P6_3/mmc", "cell": {"a": 3.292, "c": 4.137}, "sites": [["Al", "2c", "1/3", "2/3", 0.25], ["N", "2d", "1/3", "2/3", 0.75]]}}, "measured": ["Measured: spontaneous polarisation 5.5 μC/cm² (wurtzite, along c, magnitude, from stacking fault potential, uncertainty 0.032, electron holography)."], "structure": {"cell": {"a": 3.107, "c": 4.978}, "sites": [["Al", "2b", "1/3", "2/3", 0], ["N", "2b", "1/3", "2/3", 0.3816]], "relaxed_in": "r²SCAN", "starting_structure": "a measured one from the Crystallography Open Database"}, "ground_state": {"method": "r²SCAN", "program": "dft", "energy_above_hull_meV_per_atom": 0, "magnetic_order": "none"}, "notes_on_the_results": {"notes": ["The path has a hump, 67% of the way from the crystal to the reference. It may be far smaller or absent on a better path, and another route could be easier. Without the hump, the barrier would be the reference's own height.", "The path has a gap at every point that was calculated.", "The remaining notes are on the crystal's structure and ground state.", "Only estimates put some other structures of this formula higher, so one may still be lower. They rest partly on a stored DFT result in the DFT code's r²SCAN, and partly on structures that a learned potential relaxed, and DFT didn't."]}, "run_times": {"this_property": ["The learned potential PET-OMat, screening of polarisation-switching paths (4 atoms, 2 paths): 12 s on 4 vCPUs (Intel Xeon).", "r²SCAN relaxation, 2 runs (4 atoms): 1 s (294 k-points, 2 steps) and 7 s (320 k-points, 10 steps) on 4 vCPUs (AMD EPYC).", "r²SCAN single point (4 atoms, 1,089 k-points): 2 s on 4 vCPUs (AMD EPYC).", "r²SCAN single point with band energies, 2 runs (4 atoms, 294 k-points): 1 s (bands at 146 k-points) and 1 s (bands at 3 k-points) on 4 vCPUs (AMD EPYC).", "r²SCAN single point with Berry-phase polarisation, 6 runs (4 atoms, 384 k-points): 2 to 5 s each on 4 vCPUs, summing to 16 s.", "Together these used 2.7 vCPU-minutes."]}}